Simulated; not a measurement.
{"formula": "CaCu2O4", "space_group": "I4_1/a", "property": "point defect", "of": {"defect": "La on Ca's site"}, "method": {"name": "r²SCAN supercell at one k-point, searched from several starting structures in PBEsol, corrected for its size, and set against HSE06's band edges", "program": "VASP 6.6.1, with our DFT code for the band edges and the permittivity, and pydefect 0.10.1 for the correction", "known_error": "Twenty donors' levels were 0.15 eV from measured ones on average, but the seven deeper than 0.1 eV were 0.4 off and the worst 1.4; formation energies were 0.5 eV off for Schottky and Frenkel pairs, nearly all in halides, and a like calculation of neutral oxygen vacancies was 0.8 eV off."}, "notes": ["Charges from +1 to −1 were calculated, in a supercell of 84 atoms whose images lie 10.2 Å apart. There, at one mean-value k-point, away from Γ, VASP relaxed ten defect structures with PBEsol, and then, with r²SCAN, the best at each charge that the defect held. A relaxation stops, often at its first step in the second functional, once it is predicted to gain under 4 meV more in the first or 8 meV in the second, and that gain is counted. One that runs out of steps may have up to 50 meV left. The size correction (after Kumagai and Oba) uses a static permittivity of 10.1 to 14.5 by axis.", "Only the nearest neighbours are listed, so longer bonds may be left out.", "The remaining notes are on the crystal's structure and ground state.", "In our tests on oxides and fluorides of Cu or Ag that is beyond divalent, the gap in r²SCAN was typically 45 to 65% narrower than HSE06's, which may itself be too wide."], "caution": "Some of these results are doubtful; see the notes after them.", "structure": {"origin_choice": 2, "cell": {"a": 5.706, "c": 9.391}, "sites": [["Ca", "4a", 0, 0.25, 0.125], ["Cu", "8d", 0, 0, 0.5], ["O", "16f", 0.1423, 0.0246, 0.3257]], "relaxed_in": "r²SCAN", "starting_structure": "a calculated one from the Materials Project"}, "values": {"host_band_gap_eV": 2.27, "stable_charges": [1, 0], "further_charges_may_be_stable": true, "transition_levels": [{"charges": "+1/0", "above_valence_band_eV": null, "below_conduction_band_eV": null}], "formation_energy_with_fermi_level_at_valence_band_top_eV": {"+1": -1.85, "0": null}, "formation_energy_with_fermi_level_in_mid_gap_eV": -0.72, "growth_for_these_energies": {"chemical_potentials_from_elements_at_0_K_eV": {"La": -8.04, "Ca": -5.58}, "in_equilibrium_with": ["solid CaCu₃O₄ from the Materials Project", "solid Ca₂CuO₃ from the Materials Project", "solid LaCu₂O₄ from the Materials Project"]}}, "ground_state": {"method": "r²SCAN", "program": "our DFT code", "energy_above_hull_meV_per_atom": 0, "magnetic_order": "none"}, "notes_on_the_results": {"notes": ["Aligned by the mean electrostatic potential, HSE06's valence-band top lies 0.99 eV below r²SCAN's, and its conduction-band bottom 0.36 eV above r²SCAN's, whose gap is 0.91 eV with the supercell's settings. Unless it is said below, a deep level stays put while those edges move, so its depth changes by that edge's shift.", "The level (+1/0) isn't settled: at a charge of 0, no state was found that holds its electron, but with a calculated band mass of 2.7 free-electron masses that would be bound too tightly for a hydrogen-like model. It isn't known whether the defect can turn negative.", "At a charge of +1, it has 8 O at 2.45 to 2.51 Å, where Ca had 8 O at 2.42 to 2.46 Å.", "By these energies the crystal can't form from O₂ at 1000 K and 1 bar (−1.10 eV for O), so the growth that needs the least of that gas is taken, whether or not it is the best.", "Where La has a partly filled d or f shell, its levels are less sure, since r²SCAN misplaces such a shell. At a charge of −1 the extra electrons spread widely from each of the search's usual starting structures that settled in PBEsol, whose conduction band lies too low. So four distorted starting structures were relaxed again at a k-point where that band lies 0.21 eV higher. None gave a settled structure with those electrons localised in the gap. A DX centre isn't ruled out.", "These further numbers aren't settled. With a calculated band mass of 2.7 free-electron masses, a hydrogen-like model would bind the electron at a charge of 0 by roughly 0.29 eV, though it doesn't hold for so tight an orbit.", "These numbers aren't settled, and are only for information. With the Fermi level at the valence-band top, the formation energy came out at 0.21 eV or less at a charge of 0. A bound isn't a run's energy, but that of the next charge with a weakly bound carrier added.", "With the Fermi level less than 1.85 eV above the valence-band top its energy is below zero, so it would form until it had pushed the Fermi level back.", "The remaining notes are on the crystal's structure and ground state.", "Learned potentials relaxed some other structures of this formula and put them higher, and DFT didn't calculate them, so one may still be lower."]}, "run_times": {"this_property": ["Our DFT code, r²SCAN single point (14 atoms, 4×4×4 k-mesh): 4 s on 4 vCPUs (AMD EPYC 9R45).", "Our DFT code, HSE06 single point with band energies (14 atoms, 5×5×5 k-mesh, bands at 2 k-points): 71 s on 16 vCPUs (AMD EPYC).", "Our DFT code, r²SCAN single point with band energies (14 atoms, 5×5×5 k-mesh, bands at 4 k-points): 27 s on 4 vCPUs (AMD EPYC 7571).", "Our DFT code, r²SCAN DFPT Γ-point phonons, permittivity and Born charges with their ground state (14 atoms, 144 k-points, further k-points of its own for the field's response): 92 s on 16 vCPUs (AMD EPYC).", "pydefect, finite-size charge corrections, 9 runs: 2 to 3 s each on 4 vCPUs (AMD EPYC), summing to 21 s.", "Its runs, timed or not, include those on the perfect crystal, and any on an element, but not those behind its hull of competing phases."]}}